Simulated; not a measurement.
{"formula": "Ba3AlS4Br", "space_group": "Pnma", "property": "lattice thermal conductivity", "of": {"temperature_K": 300}, "method": {"name": "the phonons' Boltzmann equation with three-phonon, four-phonon and isotope scattering, and wave-like tunnelling between branches, on forces from r²SCAN+rVV10", "program": "The DFT code, phono3py 4.13 and FourPhonon 1.3, with our own scripts for the force constants", "known_error": "In our test of r²SCAN near 300 K on 44 crystals that are bonded in three dimensions, it lay typically 13% above single crystals' measured values and 50% above polycrystals', and one in ten was off by a factor of 2."}, "notes": ["The conductivity is a mean over directions, for the perfect lattice as it is at 0 K, whether or not that survives to this temperature.", "The force constants were fitted to the forces in 40 randomly displaced supercells, with Born charges found by perturbation theory with r²SCAN.", "The strongest bonds set the cubic forces' share, which says little of a loosely held atom.", "The carriers' medians are weighted by the heat that each mode carries, and that of the free path needn't be the product of the other two. These medians follow whichever modes still carry the heat, so more scattering can raise them.", "Branches are counted from the lowest at each wavevector.", "The phonons' mesh has 125 wavevectors, and a listed mode's share of the heat is that of all its equivalent wavevectors together. The modes nearest Γ also stand for the longer waves that the mesh misses, so their shares, and those of the lowest frequencies, depend on the mesh.", "Tunnelling between branches is in the conductivity, and is left out of the shares of the heat and of the medians.", "An element's sites are numbered in the order in which the structure lists them.", "Wavevectors q are in the reciprocal axes of the conventional cell.", "The remaining notes are on the crystal's structure and ground state.", "The gap in r²SCAN+rVV10 is typically 20 to 30% too narrow, by our tests."], "values": {"conductivity_W_per_m_K": 0.87, "conductivity_by_axis_W_per_m_K": {"a": 0.8, "b": 0.96, "c": 0.84}, "isotopically_pure_conductivity_W_per_m_K": 0.88, "conductivity_in_100_nm_grains_W_per_m_K": 0.71, "conductivity_by_axis_within_one_100_nm_grain_W_per_m_K": {"a": 0.66, "b": 0.81, "c": 0.67}, "frequency_below_which_heat_is_carried_in_100_nm_grains_cm-1": {"50%": 37, "90%": 104}, "percent_of_heat_by_the_lowest_three_branches_in_100_nm_grains": 68, "lattice_thermal_diffusivity_mm2_per_s": 0.63, "isochoric_heat_capacity_MJ_per_m3_K": 1.37, "heat_carriers": {"median_free_path_nm": 19, "median_speed_km_per_s": 2.1, "median_lifetime_ps": 8.3, "percent_of_heat_capacity_that_carries_half_the_heat": 0.51}, "frequency_below_which_heat_is_carried_cm-1": {"50%": 33, "90%": 88}, "percent_of_heat_by_frequency_cm-1": {"0 to 20": 10, "20 to 40": 60, "40 to 60": 13, "60 to 80": 5, "80 to 100": 3, "100 to 120": 2, "120 to 140": 1, "140 to 160": 1, "over 160": 5}, "percent_of_heat_by_branch": {"1": 25, "2": 21, "3": 29, "4": 3, "5": 2, "6": 1, "7 to 108": 20}, "modes_that_carry_the_most_heat": [{"branch": 3, "at": "q = (0, 0, 1/5)", "equivalent_wavevectors": 2, "frequency_cm-1": 30, "speed_km_per_s": 3.6, "lifetime_ps": 23, "percent_of_heat": 6.1}, {"branch": 3, "at": "q = (0, 1/5, 0)", "equivalent_wavevectors": 2, "frequency_cm-1": 31, "speed_km_per_s": 4.2, "lifetime_ps": 17, "percent_of_heat": 5.5}, {"branch": 3, "at": "q = (1/5, 0, 0)", "equivalent_wavevectors": 2, "frequency_cm-1": 22, "speed_km_per_s": 4.0, "lifetime_ps": 23, "percent_of_heat": 4.7}, {"branch": 3, "at": "q = (1/5, 0, 1/5)", "equivalent_wavevectors": 4, "frequency_cm-1": 37, "speed_km_per_s": 3.5, "lifetime_ps": 10, "percent_of_heat": 4.1}, {"branch": 3, "at": "q = (1/5, 1/5, 0)", "equivalent_wavevectors": 4, "frequency_cm-1": 37, "speed_km_per_s": 3.9, "lifetime_ps": 8.2, "percent_of_heat": 3.6}, {"branch": 1, "at": "q = (0, 1/5, 1/5)", "equivalent_wavevectors": 4, "frequency_cm-1": 22, "speed_km_per_s": 2.0, "lifetime_ps": 23, "percent_of_heat": 2.9}, {"branch": 1, "at": "q = (1/5, 1/5, 1/5)", "equivalent_wavevectors": 8, "frequency_cm-1": 24, "speed_km_per_s": 1.9, "lifetime_ps": 13, "percent_of_heat": 2.7}, {"branch": 2, "at": "q = (1/5, 0, 0)", "equivalent_wavevectors": 2, "frequency_cm-1": 12, "speed_km_per_s": 2.3, "lifetime_ps": 36, "percent_of_heat": 2.4}], "heat_capacity_weighted_anharmonic_linewidth_percent_of_frequency": 3.5, "cubic_forces_at_classical_thermal_displacements_percent_of_harmonic": 19, "four_phonon_percent_of_heat_carrying_phonons_scattering": 9, "tunnelling_percent_of_conductivity": 22}, "structure": {"cell": {"a": 12.35, "b": 9.621, "c": 8.473}, "sites": [["Ba", "4c", 0.0261, 0.25, 0.0864], ["Ba", "8d", 0.164, 0.0213, 0.5897], ["Al", "4c", 0.3945, 0.25, 0.8102], ["S", "4c", 0.2167, 0.25, 0.8621], ["S", "4c", 0.4915, 0.25, 0.0338], ["S", "8d", 0.0714, 0.5514, 0.1881], ["Br", "4c", 0.2673, 0.25, 0.33]], "relaxed_in": "r²SCAN+rVV10", "starting_structure": "a measured one from the Crystallography Open Database"}, "ground_state": {"method": "r²SCAN+rVV10", "program": "dft", "energy_above_hull_meV_per_atom": 0, "magnetic_order": "none"}, "notes_on_the_results": {"notes": ["The conductivity would be 8% higher without four-phonon scattering, and unchanged in the relaxation-time approximation.", "Our own correction for the longest sound waves, which phono3py's mesh samples poorly, gives 16% of the conductivity.", "The grains' walls are taken to scatter every phonon. The conductivity in grains includes 0.19 W/(m K) of tunnelling, which was calculated again with the walls' scattering added to the modes' widths. The values by axis within one grain include tunnelling.", "Tunnelling isn't calculated again for the mean values without four-phonon scattering and with one isotope of each element, but is held at 0.19 W/(m K).", "By the fitted force constants, the lowest optical mode at Γ is 46 cm⁻¹, with 76% of its kinetic energy on Ba (74% on Ba2) and 23% on S (11% on S1); and the lowest mode of the waves that double the cell, at q = (1/2, 0, 0), is 29 cm⁻¹, moving the atoms mostly along b, with 65% of its kinetic energy on Ba (44% on Ba2 and 21% on Ba1), 20% on S and 12% on Br. Under 40 cm⁻¹ the fit can be off by tens of cm⁻¹, and can hide a weak instability. A mode can be low because its atoms are heavy, so these shares needn't show which atom is held most loosely.", "A separate calculation of its harmonic spectrum, by frozen waves, found no imaginary mode at its own wavevectors."]}, "run_times": {"this_property": ["Drawing of randomly displaced supercells: 3 s on 4 vCPUs (AMD EPYC).", "r²SCAN+rVV10 single point, 44 runs: from 9 s (108 atoms, 2 k-points) to 62 s (180 atoms, 2 k-points) on 16 vCPUs, summing to 20 min.", "r²SCAN DFPT permittivity and Born charges with their ground state (36 atoms, 12 k-points, further k-points of its own for the field's response): 40 s on 16 vCPUs (Intel Xeon).", "phono3py and FourPhonon, phonon Boltzmann transport with three-phonon scattering and randomly sampled four-phonon processes, after a fit of force constants to given forces (36 atoms, 125 three-phonon q-points): 5.3 min on 16 vCPUs (AMD EPYC).", "Together these used 7.1 vCPU-hours."]}}